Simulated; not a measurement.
{"formula": "MgCr3(SO4)6", "space_group": "R3", "property": "orbital make-up of the electronic states", "method": {"name": "r²SCAN+U (U = 1 eV on Cr), with Löwdin's projections of the states", "program": "our DFT code", "known_error": "In our tests on eleven compounds of Cr to Ni, VASP's U, which acts on other orbitals than our DFT code's, gave the d states 1 to 9 points more of the valence edge, in one made the lowest empty state another band's, and moved the d states' centre up by up to 0.4 eV and the anion's p down by up to 0.6 in the five where those were compared, while another choice of orbitals often changes a share by 10 to 60% of itself."}, "notes": ["Our DFT code projects the states on free atoms' orbitals, made orthogonal by Löwdin's method, and our own script averages over energy, so counts and shares are approximate.", "A shell's centre is the mean energy of the middle 80% of its filled states, over all its element's atoms, and its marks are the means around their 10% and 90% points. Its count includes its share of the bonds, so a formally empty shell has one too.", "What a shell has below the lowest energy that is counted, as in the 2s bands of N, O and F, is left out, so its count can be short.", "Energies are from the valence-band top, and states are counted down to −12 eV. A shell may have gaps between its marks, so its centre is a mean and needn't be a level. Weight in a distant band can pull a mark far out, and the centre too.", "The U lowers the filled states of the shell that it acts on and raises the empty ones, so these figures depend on its size.", "The shares of the highest filled and the lowest empty state are means over any states that are degenerate with them. Those within 0.3 eV can differ, since a flatter band nearby can outweigh that state.", "The rest of the states lies in shells that aren't named, such as most elements' outer s, or in no orbital, as between the atoms. Most metals' empty p shells aren't projected on, so their neighbours' counts and shares take in part of that weight.", "The remaining notes are on the crystal's structure and ground state.", "In our tests on oxides, the gap in r²SCAN with a U missed measured ones by 0.5 eV on average, and was about as often too wide as too narrow.", "r²SCAN+U can choose the wrong magnetic order, or give one to a crystal that really has none."], "caution": "The crystal's structure or ground state is in some doubt; see the notes after the results.", "values": {"filled_shells": {"Cr 3d": {"electrons_per_atom": 4.0, "centre_eV": -2.68, "lower_mark_eV": -7.1, "upper_mark_eV": -0.3}, "S 3p": {"electrons_per_atom": 1.2, "centre_eV": -6.72, "lower_mark_eV": -7.8, "upper_mark_eV": -3.2}, "O 2p": {"electrons_per_atom": 4.9, "centre_eV": -3.47, "lower_mark_eV": -7.7, "upper_mark_eV": -0.8}}, "shares_within_0.3_eV_of_the_valence_band_top_percent": {"O 2p": 59, "Cr 3d": 37, "the rest": 3}, "shares_within_0.3_eV_of_the_conduction_band_bottom_percent": {"O 2p": 54, "Cr 3d": 43, "the rest": 3}, "shares_of_the_highest_filled_state_percent": {"O 2p": 61, "Cr 3d": 36, "the rest": 2}, "shares_of_the_lowest_empty_state_percent": {"O 2p": 51, "Cr 3d": 46, "S 3p": 1, "the rest": 3}, "other_spins_edge_below_the_valence_band_top_eV": 0.55, "other_spins_edge_above_the_conduction_band_bottom_eV": 2.96, "top_and_bottom_have_opposite_spins": false}, "structure": {"cell": {"a": 8.18, "c": 22.025}, "sites": [["Mg", "3a", 0, 0, -0.0008], ["Cr", "3a", 0, 0, 0.2084], ["Cr", "3a", 0, 0, 0.4956], ["Cr", "3a", 0, 0, 0.7027], ["S", "9b", -0.0002, 0.709, 0.102], ["S", "9b", 0.0543, 0.3782, 0.2696], ["O", "9b", 0.0456, 0.8302, 0.4442], ["O", "9b", 0.0801, 0.851, 0.0548], ["O", "9b", 0.085, 0.8617, 0.7523], ["O", "9b", 0.141, 0.6881, 0.8268], ["O", "9b", 0.1452, 0.4626, 0.2112], ["O", "9b", 0.1604, 0.4705, 0.9319], ["O", "9b", 0.1809, 0.4258, 0.6167], ["O", "9b", 0.2025, 0.4466, 0.3182]], "relaxed_in": "r²SCAN+U (U = 1 eV on Cr)", "starting_structure": "a calculated one from the Materials Project"}, "ground_state": {"method": "r²SCAN+U", "program": "our DFT code", "energy_above_hull_meV_per_atom": 16, "magnetic_order": "ferromagnetic"}, "notes_on_the_results": {"notes": ["The remaining notes are on the crystal's structure and ground state.", "The Cr ions lie on a symmetry axis and, by a rough count from the net moment, may have their d level partly filled, and no run started from a Jahn–Teller distortion that alternates from ion to ion. So r²SCAN+U could have missed a gap that needs such a distortion, or an order of the orbitals or charges.", "The electrons with a U may settle in several states, and this is the lowest that a search found in this cell."]}, "run_times": {"this_property": ["Our DFT code, r²SCAN+U single point with density of states (34 atoms, 6×6×6 k-mesh, 9×9×9 k-mesh for the density of states, spin-polarised): 4.9 min on 16 vCPUs (AMD EPYC)."]}}